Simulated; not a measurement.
{"step": "Co(acac)3* → Co(acac)2* + acac*", "covered_by": "Co*, 9 in the cell, or 6.1 a nm²", "abbreviations": {"acac": "acetylacetonate, C5H7O2"}, "face": "CoSi₂(111)", "about": "Part of a network of reactions for the thermal atomic layer deposition of CoSi2 on itself. The slab was cut from the crystal at rev-vdW-DF2's lattice (a = 5.349 Å), and is 10.7 Å thick, with its lowest 50% of atoms held and Si outermost. In rev-vdW-DF2 it had the lowest surface energy of 18 endings of 9 low-index faces that aren't polar, each in its smallest cell, at chemical potentials midway between those of the film's equilibria with its two neighbouring solids. In rev-vdW-DF2's tests of this slab with Cl, CO and an adatom, a finer k-mesh than the energies' moved an energy of adsorption by up to 0.02 eV (1.6%), a wider cell (where the site was the same) by 0.01 eV (1.2%), and more held layers by 0.09 eV (7.5%), where the percentages are of those energies' mean size.", "method": "Plane-wave PAW DFT in our DFT code. rev-vdW-DF2 made the structures and vibrations, from starts that learned potentials proposed, and r²SCAN+rVV10, optB88-vdW and RPBE are single points on those structures. optB88-vdW is close kin to rev-vdW-DF2, so their agreement shows little. RPBE has no dispersion, so it binds large fragments too weakly, to the slab and to each other. A star marks what is adsorbed. Energies are electronic, with no zero-point energy unless they say so. PET-MAD ran with D3 dispersion. The slab is Co48Si96, with its lowest 72 atoms held, in a cell of 1.49 nm² by 32.5 Å, with a dipole correction. Its k-mesh is 2×2 shifted for structures and 3×3 shifted for energies, which are extrapolated from a Gaussian smearing of 0.2 eV. Each energy had a search for lower electronic states. rev-vdW-DF2's also tested for a magnet, and the other methods have spin only where it found one. But r²SCAN+rVV10, which favours magnets, was tried with spin on this layer in any case. In a bond or a structure the slab's atoms are marked (s) and the layer's (l), and z is from the slab's highest atom under the layer alone. Atoms count as bonded within 1.22 times the sum of their covalent radii plus 0.1 Å, and hollows of different stacking aren't told apart. Wavenumbers are with the slab held still, so by the reduced mass the stretch of a bond to one of its atoms is too low, by up to about half where that atom is much the lighter. The layer is held still too, so the stretch of a heavy atom's bond to one of its light atoms can be several times too low. The layer serves as the surface. Its atoms stay near their places in the lowest arrangement found in which all touch the slab, and none of the slab's moves by over about 1.8 Å. Each energy is taken against that layer alone. Whatever the equation names is added to the whole layer. Whether such a layer would form, or last at a process's temperature, isn't tested here. Each reactant and product is at its lowest found, in a cell of its own with the whole layer. But Co(acac)3* was sought by landing the free molecule, so a lower form may lie behind a barrier. A path may pass through such a form, and the values still count from the given one.", "the_layer_alone_in_rev-vdW-DF2": {"copies_by_their_bonds": {"Co to 3 Co and 4 Si": 9}}, "search": "The learned potential PET-MAD began 32 scans, and refined the lowest. DFT tried 2 of its lowest paths, and a lower one may exist. Moves between sites are taken to be faster than the step.", "known_errors": ["Against 15 barriers of small molecules on Ru, Rh, Ir and NiAl, derived from measurements (three are those of functionals that match molecular beams, one of them RPBE), the mean absolute error was 0.41 eV (46% of the mean size) in rev-vdW-DF2, 0.50 (55%) in r²SCAN+rVV10, 0.35 (39%) in optB88-vdW and 0.16 (18%) in RPBE. On average rev-vdW-DF2 put the 7 from the gas 0.56 eV (77%) too low, the 5 splittings on the surface 0.29 eV (31%) too low and the 3 recombinations 0.28 eV (22%) too high. In rev-vdW-DF2, 29 differences between them of over 0.2 eV (0.87 on average) were 58% off, and 86% had the right sign. So rev-vdW-DF2 missed our pass mark (0.2 eV and 25%, with differences under 50% off and 85% right in sign). RPBE met it. Trends between faces are barely tested. No measured case had a halogen, a precursor or a large ligand, or was on Mo or a silicide.", "In all 26 whole reactions that were checked against tabulated enthalpies (of metal halides, carbonyls and RuO₄), all four methods put the way from the gaseous precursor to the film too far uphill, by a mean 1.6 to 1.9 eV a molecule (47% to 57% of the mean size). Their spread doesn't show this error, and how it's shared among the steps is unknown.", "That check is of clean faces. Among spectators only two values were checked, water's binding among O on Ru and CO's barrier to burning among O on Rh (with 0.44 of a layer, against the measured 0.5), and the mean absolute error was 0.18 eV (20% of the mean size) in rev-vdW-DF2, 0.33 (37%) in r²SCAN+rVV10, 0.18 (21%) in optB88-vdW and 0.27 (30%) in RPBE. These are too few for a pass.", "A lower arrangement may exist. A fragment that is no step's reactant has seldom had such a start.", "Of 161 random states and tops on covered faces, a search twice as long from another seed found one lower by over 0.1 eV for 29 (18%), by 1.12 eV at most, and only a higher one for 25. It found one for 1 of the 2 that had none.", "In 14 random cases with no spin in the narrower cells, VASP's r²SCAN+rVV10 gave the saddles' heights over their two ends within 0.008 eV of this program's on average (1.0% of their mean size), and 0.04 eV at worst."], "outcome": "On the lowest proposed path DFT couldn't converge this step's saddle, so the barrier is only an estimate, which may be too high or too low. The top is no stationary point: DFT relaxed it with its reacting coordinates held where PET-MAD's path was highest, and with springs on any other bond within the adsorbate that was about to part. ", "top_above_the_reactants_eV": {"clean": {"rev-vdW-DF2": 0.71, "r²SCAN+rVV10": 1.0, "optB88-vdW": 0.58, "RPBE": 0.05}}, "top_above_the_free_molecule_eV": {"clean": {"rev-vdW-DF2": -0.22, "r²SCAN+rVV10": -0.28, "optB88-vdW": -0.5, "RPBE": 1.59}}, "in_rev-vdW-DF2": {"apart": {"Co(acac)3*": "C to 1 Co (×4); O to 1 Si; O to 1 Co", "Co(acac)2*": "Co to 2 Co and 1 Si; C to 1 Co (×2); O to 1 Co (×2)"}, "at_the_top": {"bonds_to_the_slab_Å": {"C16–Co(l)": [2.21], "H17–Co(l)": [1.72], "C20–Co(l)": [2.09], "O21–Co(l)": [1.96], "C22–Co(l)": [2.07], "C24–Co(l)": [2.2], "C34–Co(l)": [2.06], "O35–Si(s)": [1.74], "C36–Co(l)": [2.04], "C38–Co(l)": [2.12], "O43–Co(l)": [2.08]}, "own_bonds_Å": {"C2–C6": 1.51, "Co1–O7": 1.87, "C6–O7": 1.28, "C6–C8": 1.4, "C8–C10": 1.4, "C10–C11": 1.51, "Co1–O15": 1.87, "C10–O15": 1.29, "C16–H17": 1.18, "C16–C20": 1.5, "Co1–O21": 1.91, "C20–O21": 1.4, "C20–C22": 1.49, "C22–C24": 1.43, "C24–C25": 1.52, "Co1–O29": 1.83, "C24–O29": 1.32, "C30–C34": 1.51, "C34–O35": 1.4, "C34–C36": 1.43, "C36–C38": 1.48, "C38–C39": 1.52, "C38–O43": 1.33}, "bader_charge_e": -1.84, "bader_charges_e": {"Co1": 1.21, "C2": 0.02, "C6": 0.75, "O7": -1.07, "C8": -0.07, "C10": 0.73, "C11": 0.02, "O15": -1.09, "C16": -0.05, "C20": 0.37, "O21": -1.03, "C22": -0.13, "C24": 0.59, "C25": 0.03, "O29": -1.05, "C30": 0.04, "C34": 0.42, "O35": -1.27, "C36": -0.12, "C38": 0.56, "C39": 0.01, "O43": -1.08}, "work_function_eV": {"the_layer_alone": 4.77, "with_it": 3.7}, "moment_of_the_cell_μB": 0.38, "wavenumbers_cm-1": "34 48 51 60 76 83 85 91 97 108 124 137 145 153 163 174 181 191 204 214 219 232 246 248 252 260 262 266 270 283 292 298 328 349 358 368 387 401 420 427 447 466 470 499 521 531 541 581 604 616 633 646 656 675 761 772 785 832 840 863 870 906 930 936 947 975 981 988 992 1001 1004 1009 1013 1013 1015 1060 1089 1136 1141 1164 1173 1253 1269 1271 1288 1298 1337 1339 1339 1345 1347 1375 1380 1389 1401 1405 1406 1410 1416 1421 1423 1423 1429 1431 1444 1505 1523 1572 2216 2904 2904 2911 2947 2948 2958 2962 2977 2983 3005 3009 3017 3023 3024 3029 3036 3041 3045 3045 3107"}}, "notes": ["Co(acac)3* is taken as it lands from the gas, with no full bond from its Co to the slab. A form with one may be much lower, and may be the one in which it lands on another face.", "On the clean face, the reactants are still whole on both sides of the saddle, so it only changes how they're bound. ", "The two faces' tops are bound in unlike ways, so their difference includes a change of path.", "In RPBE the reactant lies above the free molecule at this structure, so barriers and rates from that state mean little there."], "doubts": ["Some of these results are doubtful; see the notes after them."], "notes_on_the_results": {"doubts": ["Co(acac)3* has a moment in r²SCAN+rVV10 that differs from rev-vdW-DF2's by over 2 μB, so that energy may include the slab's own magnetism.", "Co(acac)2* has a moment in r²SCAN+rVV10 that differs from rev-vdW-DF2's by over 2 μB, so that energy may include the slab's own magnetism.", "The layer alone has a moment in r²SCAN+rVV10 that differs from rev-vdW-DF2's by over 2 μB, so that energy may include the slab's own magnetism."]}, "run_times": ["a search for a fragment's layers with the learned potential PET-MAD (179 atoms): 6,278 s on 16 vCPUs (AMD EPYC).", "anneals by molecular dynamics, and relaxations with a learned potential, and not DFT (153 atoms): 101 s on one shared H100.", "relaxations with a learned potential, and not DFT (153 atoms): 1 s on one shared H100.", "rev-vdW-DF2 relaxation of a slab in our DFT code, 4 runs (153 atoms): 255 to 503 s each on 16 vCPUs (AMD EPYC, Intel Xeon).", "rev-vdW-DF2 single point on a slab in our DFT code, with a search for lower electronic states, 3 runs (153 atoms): 93 to 1,539 s each on 16 vCPUs (AMD EPYC, Intel Xeon).", "a search for a fragment's poses with the learned potential PET-MAD (196 atoms): 4,120 s on 16 vCPUs (AMD EPYC).", "a search for a step's saddles with the learned potential PET-MAD (196 atoms): 8,676 s on 16 vCPUs (Intel Xeon).", "rev-vdW-DF2 search for a saddle and its ends in our DFT code, with the learned potential PET-MAD choosing the steps (196 atoms): 38,066 s on 16 vCPUs (Intel Xeon).", "r²SCAN+rVV10 single point on a slab in our DFT code, with a search for lower electronic states (153 atoms): 317 s on 16 vCPUs (AMD EPYC).", "optB88-vdW single point on a slab in our DFT code, with a search for lower electronic states (153 atoms): 103 s on 16 vCPUs (AMD EPYC).", "RPBE single point on a slab in our DFT code, with a search for lower electronic states (153 atoms): 129 s on 16 vCPUs (Intel Xeon).", "r²SCAN+rVV10 single point on a slab in our DFT code, with a search for lower electronic states, 2 runs (153 to 196 atoms): 1,817 to 3,677 s each on 32 vCPUs (AMD EPYC, Intel Xeon).", "rev-vdW-DF2 single point on a slab in our DFT code, with a search for lower electronic states (196 atoms): 1,464 s on 32 vCPUs (Intel Xeon).", "optB88-vdW single point on a slab in our DFT code, with a search for lower electronic states (196 atoms): 1,127 s on 32 vCPUs (Intel Xeon).", "RPBE single point on a slab in our DFT code, with a search for lower electronic states (196 atoms): 837 s on 32 vCPUs (AMD EPYC).", "rev-vdW-DF2 force constants of an adsorbate by finite differences in our DFT code, 8 runs (196 atoms): 1,851 to 6,940 s each on 16 vCPUs (AMD EPYC, Intel Xeon)."]}